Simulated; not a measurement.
{"material": "TaSi₂ on GaP(001)", "family": "semiconductors under one contact", "design": {"semiconductor": "GaP", "face": "(001)", "contact": "TaSi2"}, "name": "TaSi₂ on GaP(001)", "semiconductor": "GaP", "semiconductor_face": "(001)", "contact": "TaSi2", "contact_structure": "CrSi₂ type", "contact_space_group": "P6_222", "spin": "none, so any magnetic order is left out", "terminating_element": null, "segregated_element": null, "method": "Periodic cells of alternating semiconductor and contact, each with two interfaces and its own orientation of the contact, which takes the strain. The learned potential PET-MAD chose each cell's endings and arrangement. Our DFT code then relaxed all but the semiconductor's middle in r²SCAN (PAW, 480 eV). A barrier joins r²SCAN's Fermi level to the bulk's HSE06 band edges through the electrostatic potential in that middle, with spin–orbit coupling in the valence edge. It and the interface energy are means of the cell's two interfaces. The interface energy is against the bulk semiconductor and the strained contact, whose strain energy is the learned potential's, at the chemical potentials given, which are in the middle of any range that is left free, and against the pure element for any added atoms. That with no reservoir has each cell at the potentials that favour it least, of those that the two crystals allow. A relaxation has settled once its forces are under 0.12 eV/Å and the next step promises under 0.03 eV, or once they are under 0.35 eV/Å and two steps have gained under 0.03 eV.", "check_against_measurements": {"summary": "The calculated electron barriers were compared with 84 published values, for cleanly laid metals and a few silicides on 16 semiconductors, and their difference between two semiconductors under one contact was 0.42 eV off (root mean square), or 0.38 eV without two partly finished cases. Diamond, SiC, GaN and ZnO were then set aside, as their barriers had been 0.6 to 1.2 eV off in separate checks of changing the contact, and on the other eleven it was 0.30 eV off, against 0.58 eV for predicting none, with barriers that were 0.16 eV too low on average, and nearly 0.4 eV on ZnS, ZnTe and CdTe. The difference between two contacts on one III–V crystal was worse than predicting none, and so was that between two nitrides or other such compounds on Si or Ge. On Ge, counting a later comparison, six of the seven contacts that were calculated under 0.35 eV measure 0.49 to 0.60. The ordered alloys, InAs, GaSb, AlSb, AlP, BP, BAs, BeTe, CdSe, the polar faces of CdS, compound contacts on any of these but Si and Ge, hole barriers, interface energies and the effect of changing the face are unchecked.", "properties": {"electron barrier": {"bar": "missed, with an error in a change of 0.42 eV, against a bar of 0.40 and 1.50 for predicting no change, once two partly finished cases are counted", "least_change_taken_as_resolved": "0.45 eV"}}, "failed": {"a barrier's change between two contacts on one III–V crystal": "an error in a change of 0.22 eV, against a bar of 0.40 and 0.17 for predicting no change", "a barrier's change between two nitrides or other such compounds on Si or Ge": "an error in a change of 0.36 eV, against a bar of 0.40 and 0.26 for predicting no change"}}, "notes": ["every interface is clean and at 0 K; the search lets the outer 3 to 4 Å of each crystal mix, which for a reactive metal can take up most or all of the contact, as that may be only 11 Å thick", "the search is short and can miss the lowest arrangement, and the barriers have no image lowering or band bending", "the k-mesh is shifted to leave out the zone's centre, so states at a band's very edge aren't sampled; a negative barrier means that the Fermi level lies in the band, and its size is rough", "VASP supplied the band edges' small steps from the k-mesh to the true extrema, and the spin–orbit shift"], "caution": "Some of these results are doubtful; see the notes after them.", "electron_barrier_eV": 1.32, "hole_barrier_eV": 0.91, "hse06_band_gap_eV": 2.23, "interface_energy_J_per_m2": 1.54, "interface_energy_with_no_reservoir_J_per_m2": 2.15, "values_are": "means over the cells", "cells_without_a_result": 0, "barrier_standard_error_eV": 0.22, "barrier_standard_error_is": "from these cells' scatter", "chemical_potentials_against_the_elements_eV": {"Ga": -0.53, "P": -0.53, "Ta": -0.69, "Si": -0.35}, "cells": [{"contact_face": "(10-10)", "contact_strains_percent": [0.2, -5.3], "area_angstrom2": 89.1, "formula": "Ga54P61Si58Ta33", "electron_barrier_eV": 1.1, "hole_barrier_eV": 1.13, "interface_energy_J_per_m2": 1.52, "k_mesh": [4, 2, 1], "largest_force_eV_per_angstrom": 0.106, "relaxation_settled": true, "thickest_mixed_layer_angstrom": 0.1, "contact_atoms": 91, "contact_atoms_over_3.6_angstrom_from_the_semiconductors": 56, "structure_from_the_learned_potential": {"lattice_angstrom": [[7.707, 0.0, 0.0], [0.0, 11.561, 0.0], [-0.023, -3.9, 40.372]], "species": ["Si", "Si", "Si", "Si", "Si", "Si", "Ta", "Ta", "Ta", "Si", "Si", "Si", "Si", "Si", "Si", "Si", "Si", "Si", "Ta", "Ta", "Ta", "Ta", "Ta", "Ta", "P", "Si", "P", "P", "P", "P", "P", "P", "Ga", "Ga", "Ga", "Ga", "Ga", "Ga", "P", "P", "P", "P", "P", "P", "Ga", "Ga", "Ga", "Ga", "Ga", "Ga", "P", "P", "P", "P", "P", "P", "Ga", "Ga", "Ga", "Ga", "Ga", "Ga", "P", "P", "P", "P", "P", "P", "Ga", "Ga", "Ga", "Ga", "Ga", "Ga", "P", "P", "P", "P", "P", "P", "Ga", "Ga", "Ga", "Ga", "Ga", "Ga", "P", "P", "P", "P", "P", "P", "Ga", "Ga", "Ga", "Ga", "Ga", "Ga", "P", "P", "P", "P", "P", "P", "Ga", "Ga", "Ga", "Ga", "Ga", "Ga", "P", "P", "P", "P", "P", "P", "Ga", "Ga", "Ga", "Ga", "Ga", "Ga", "P", "P", "P", "P", "P", "P", "Ga", "Ga", "Ga", "Ga", "Ga", "Ga", "P", "P", "P", "P", "P", "P", "Si", "Si", "Si", "Ta", "Ta", "Ta", "Ta", "Ta", "Ta", "Si", "Si", "Si", "Si", "Si", "Si", "Si", "Si", "Si", "Ta", "Ta", "Ta", "Si", "Si", "Si", "Si", "Si", "Si", "Si", "Si", "Si", "Ta", "Ta", "Ta", "Ta", "Ta", "Ta", "Si", "Si", "Si", "Si", "Si", "Si", "Si", "Si", "Si", "Ta", "Ta", "Ta", "Si", "Si", "Si", "Si", "Si", "Si", "Si", "Si", "Si", "Ta", "Ta", "Ta", "Ta", "Ta", "Ta", "Si", "Si", "Si"], "cartesian_positions_angstrom": [[7.552, 9.934, -17.463], [2.749, 9.415, -17.448], [0.188, 1.73, -17.442], [4.998, 2.241, -17.426], [2.437, 6.095, -17.421], [5.298, 5.574, -17.413], [5.15, 9.675, -16.753], [7.715, 5.832, -16.75], [2.597, 1.996, -16.709], [1.544, 11.267, -16.212], [6.213, 0.395, -16.18], [1.076, 8.093, -16.099], [6.65, 3.564, -16.048], [3.667, 4.248, -16.041], [4.079, 7.45, -16.036], [1.251, 3.93, -15.504], [6.481, 7.765, -15.495], [3.87, 0.015, -15.476], [7.553, 10.133, -14.774], [0.264, 1.509, -14.737], [2.378, 6.13, -14.722], [2.692, 9.411, -14.722], [5.357, 5.56, -14.705], [4.991, 2.204, -14.708], [2.597, 2.183, -14.005], [5.119, 9.572, -13.988], [1.689, 11.287, -13.185], [5.875, 0.162, -13.137], [2.054, 4.191, -13.0], [5.742, 7.534, -12.952], [5.754, 3.858, -12.896], [2.0, 7.762, -12.874], [3.779, 11.519, -11.723], [0.045, 3.896, -11.658], [0.014, 7.688, -11.618], [7.672, 11.526, -11.546], [3.854, 7.63, -11.473], [3.902, 3.952, -11.479], [3.816, 1.899, -10.297], [0.04, 1.946, -10.276], [3.862, 9.646, -10.24], [0.019, 5.78, -10.221], [7.661, 9.602, -10.211], [3.87, 5.785, -10.063], [5.778, 1.921, -8.929], [1.917, 9.641, -8.876], [1.934, 1.913, -8.864], [5.759, 9.652, -8.829], [1.904, 5.78, -8.797], [5.833, 5.781, -8.8], [5.781, 0.028, -7.505], [5.79, 3.822, -7.503], [1.922, 11.556, -7.5], [1.918, 7.727, -7.486], [1.926, 3.831, -7.484], [5.785, 7.721, -7.474], [3.853, 0.004, -6.133], [3.861, 3.851, -6.13], [3.85, 7.708, -6.122], [-0.002, 0.004, -6.13], [0.001, 3.842, -6.123], [0.001, 7.718, -6.115], [3.854, 1.927, -4.769], [3.854, 5.781, -4.769], [3.854, 9.634, -4.769], [0.0, 1.927, -4.769], [0.0, 5.781, -4.769], [0.0, 9.634, -4.769], [5.781, 9.634, -3.406], [5.781, 1.927, -3.406], [5.781, 5.781, -3.406], [1.927, 9.634, -3.406], [1.927, 1.927, -3.406], [1.927, 5.781, -3.406], [5.781, 0.0, -2.044], [5.781, 3.854, -2.044], [5.781, 7.708, -2.044], [1.927, 0.0, -2.044], [1.927, 3.854, -2.044], [1.927, 7.708, -2.044], [0.0, 7.708, -0.681], [0.0, 0.0, -0.681], [0.0, 3.854, -0.681], [3.854, 7.708, -0.681], [3.854, 0.0, -0.681], [3.854, 3.854, -0.681], [0.0, 9.634, 0.681], [0.0, 1.927, 0.681], [0.0, 5.781, 0.681], [3.854, 9.634, 0.681], [3.854, 1.927, 0.681], [3.854, 5.781, 0.681], [1.927, 5.781, 2.044], [1.927, 9.634, 2.044], [1.927, 1.927, 2.044], [5.781, 5.781, 2.044], [5.781, 9.634, 2.044], [5.781, 1.927, 2.044], [1.927, 7.708, 3.406], [1.927, 0.0, 3.406], [1.927, 3.854, 3.406], [5.781, 7.708, 3.406], [5.781, 0.0, 3.406], [5.781, 3.854, 3.406], [3.854, 3.854, 4.769], [3.854, 7.708, 4.769], [3.854, 0.0, 4.769], [7.708, 3.854, 4.769], [7.708, 7.708, 4.769], [7.708, 0.0, 4.769], [3.836, 5.773, 6.132], [3.873, 9.64, 6.131], [3.852, 1.926, 6.155], [7.663, 5.773, 6.13], [7.752, 9.641, 6.13], [7.706, 1.926, 6.146], [5.819, 9.636, 7.455], [1.89, 5.779, 7.454], [1.967, 9.703, 7.508], [5.743, 5.714, 7.509], [1.921, 1.903, 7.519], [5.784, 1.954, 7.519], [1.928, 7.73, 8.8], [5.778, 7.684, 8.801], [1.752, 3.867, 8.816], [5.951, 11.549, 8.814], [5.602, 3.849, 8.972], [2.104, 0.004, 8.972], [0.001, 7.708, 10.124], [3.852, 7.706, 10.145], [0.125, 0.101, 10.252], [7.58, 3.76, 10.257], [3.548, 3.781, 10.304], [4.158, 0.064, 10.305], [4.528, 9.567, 11.623], [3.164, 5.84, 11.622], [7.397, 5.877, 11.672], [0.298, 9.54, 11.671], [2.376, 2.146, 11.842], [5.325, 1.711, 11.84], [0.0, 1.929, 11.924], [2.466, 9.614, 12.643], [5.23, 5.813, 12.643], [6.61, 11.245, 13.146], [1.089, 4.184, 13.144], [3.656, 0.326, 13.175], [4.041, 3.539, 13.175], [1.437, 7.279, 13.191], [6.258, 8.148, 13.194], [1.255, 0.036, 14.02], [6.441, 3.832, 14.02], [3.846, 7.714, 14.084], [5.302, 1.673, 14.63], [2.397, 2.191, 14.63], [4.97, 9.927, 14.631], [2.728, 5.499, 14.631], [0.169, 9.384, 14.661], [7.528, 6.045, 14.661], [7.702, 1.932, 15.328], [2.56, 9.641, 15.325], [5.136, 5.786, 15.324], [1.053, 4.186, 15.917], [3.617, 0.337, 15.936], [6.186, 8.055, 15.917], [4.082, 3.53, 15.938], [6.646, 11.242, 15.921], [1.512, 7.374, 15.918], [3.851, 7.714, 16.644], [6.423, 3.86, 16.628], [1.279, 0.007, 16.63], [2.75, 5.47, 17.356], [5.322, 1.622, 17.362], [0.183, 9.329, 17.362], [7.514, 6.098, 17.361], [2.374, 2.243, 17.362], [4.947, 9.957, 17.359], [5.131, 5.784, 18.16], [7.7, 1.932, 18.146], [2.562, 9.643, 18.163], [1.447, 7.456, 18.777], [4.013, 3.6, 18.785], [6.584, 11.313, 18.783], [1.111, 4.112, 18.78], [3.681, 0.264, 18.789], [6.25, 7.972, 18.781], [3.848, 7.715, 19.457], [6.416, 3.857, 19.464], [1.276, 0.008, 19.467], [7.479, 6.118, 20.078], [2.342, 2.262, 20.092], [4.912, 9.975, 20.086], [2.786, 5.456, 20.081], [5.353, 1.604, 20.096], [0.22, 9.314, 20.086], [2.569, 9.641, 20.806], [5.133, 5.789, 20.799], [-0.005, 1.931, 20.812], [1.47, 7.404, 21.497], [4.036, 3.551, 21.518], [6.605, 11.256, 21.525], [6.226, 8.027, 21.503], [1.086, 4.168, 21.51], [3.658, 0.314, 21.527], [3.846, 7.713, 22.326], [6.41, 3.855, 22.317], [1.28, 0.006, 22.323]]}, "structure_relaxed_in_r2scan": {"lattice_angstrom": [[7.707, 0.0, 0.0], [0.0, 11.561, 0.0], [-0.028, -3.907, 40.453]], "species": ["Si", "Si", "Si", "Si", "Si", "Si", "Ta", "Ta", "Ta", "Si", "Si", "Si", "Si", "Si", "Si", "Si", "Si", "Si", "Ta", "Ta", "Ta", "Ta", "Ta", "Ta", "P", "Si", "P", "P", "P", "P", "P", "P", "Ga", "Ga", "Ga", "Ga", "Ga", "Ga", "P", "P", "P", "P", "P", "P", "Ga", "Ga", "Ga", "Ga", "Ga", "Ga", "P", "P", "P", "P", "P", "P", "Ga", "Ga", "Ga", "Ga", "Ga", "Ga", "P", "P", "P", "P", "P", "P", "Ga", "Ga", "Ga", "Ga", "Ga", "Ga", "P", "P", "P", "P", "P", "P", "Ga", "Ga", "Ga", "Ga", "Ga", "Ga", "P", "P", "P", "P", "P", "P", "Ga", "Ga", "Ga", "Ga", "Ga", "Ga", "P", "P", "P", "P", "P", "P", "Ga", "Ga", "Ga", "Ga", "Ga", "Ga", "P", "P", "P", "P", "P", "P", "Ga", "Ga", "Ga", "Ga", "Ga", "Ga", "P", "P", "P", "P", "P", "P", "Ga", "Ga", "Ga", "Ga", "Ga", "Ga", "P", "P", "P", "P", "P", "P", "Si", "Si", "Si", "Ta", "Ta", "Ta", "Ta", "Ta", "Ta", "Si", "Si", "Si", "Si", "Si", "Si", "Si", "Si", "Si", "Ta", "Ta", "Ta", "Si", "Si", "Si", "Si", "Si", "Si", "Si", "Si", "Si", "Ta", "Ta", "Ta", "Ta", "Ta", "Ta", "Si", "Si", "Si", "Si", "Si", "Si", "Si", "Si", "Si", "Ta", "Ta", "Ta", "Si", "Si", "Si", "Si", "Si", "Si", "Si", "Si", "Si", "Ta", "Ta", "Ta", "Ta", "Ta", "Ta", "Si", "Si", "Si"], "cartesian_positions_angstrom": [[7.568, 9.966, -17.472], [2.75, 9.402, -17.464], [0.191, 1.71, -17.451], [5.009, 2.259, -17.444], [2.455, 6.109, -17.445], [5.292, 5.574, -17.436], [5.152, 9.673, -16.791], [7.724, 5.84, -16.778], [2.609, 2.017, -16.747], [1.577, 11.268, -16.23], [6.2, 0.392, -16.195], [1.055, 8.109, -16.121], [6.671, 3.569, -16.079], [3.675, 4.277, -16.046], [4.08, 7.425, -16.043], [1.256, 3.942, -15.546], [6.469, 7.765, -15.531], [3.877, 0.022, -15.483], [7.576, 10.151, -14.763], [0.265, 1.52, -14.745], [2.324, 6.157, -14.74], [2.706, 9.389, -14.754], [5.417, 5.542, -14.728], [5.005, 2.224, -14.726], [2.621, 2.183, -14.059], [5.11, 9.61, -13.996], [1.681, 11.288, -13.157], [5.854, 0.188, -13.13], [2.052, 4.188, -13.023], [5.743, 7.545, -12.966], [5.752, 3.84, -12.9], [2.013, 7.786, -12.877], [3.776, 11.526, -11.723], [0.048, 3.89, -11.666], [0.018, 7.685, -11.627], [7.656, 11.512, -11.542], [3.87, 7.653, -11.473], [3.888, 3.924, -11.49], [3.818, 1.897, -10.285], [0.036, 1.943, -10.276], [3.848, 9.657, -10.237], [0.023, 5.775, -10.232], [7.654, 9.589, -10.206], [3.869, 5.781, -10.089], [5.779, 1.92, -8.93], [1.908, 9.637, -8.88], [1.929, 1.913, -8.87], [5.752, 9.645, -8.838], [1.907, 5.78, -8.814], [5.83, 5.772, -8.82], [5.782, 0.022, -7.505], [5.791, 3.823, -7.504], [1.92, 11.556, -7.5], [1.916, 7.722, -7.487], [1.924, 3.834, -7.488], [5.779, 7.712, -7.48], [3.852, 0.003, -6.141], [3.86, 3.851, -6.139], [3.848, 7.706, -6.13], [-0.003, 0.002, -6.136], [0.0, 3.842, -6.131], [-0.004, 7.716, -6.125], [3.854, 1.927, -4.769], [3.854, 5.781, -4.769], [3.854, 9.634, -4.769], [0.0, 1.927, -4.769], [0.0, 5.781, -4.769], [0.0, 9.634, -4.769], [5.781, 9.634, -3.406], [5.781, 1.927, -3.406], [5.781, 5.781, -3.406], [1.927, 9.634, -3.406], [1.927, 1.927, -3.406], [1.927, 5.781, -3.406], [5.781, 0.0, -2.044], [5.781, 3.854, -2.044], [5.781, 7.708, -2.044], [1.927, 0.0, -2.044], [1.927, 3.854, -2.044], [1.927, 7.708, -2.044], [0.0, 7.708, -0.681], [0.0, 0.0, -0.681], [0.0, 3.854, -0.681], [3.854, 7.708, -0.681], [3.854, 0.0, -0.681], [3.854, 3.854, -0.681], [0.0, 9.634, 0.681], [0.0, 1.927, 0.681], [0.0, 5.781, 0.681], [3.854, 9.634, 0.681], [3.854, 1.927, 0.681], [3.854, 5.781, 0.681], [1.927, 5.781, 2.044], [1.927, 9.634, 2.044], [1.927, 1.927, 2.044], [5.781, 5.781, 2.044], [5.781, 9.634, 2.044], [5.781, 1.927, 2.044], [1.927, 7.708, 3.406], [1.927, 0.0, 3.406], [1.927, 3.854, 3.406], [5.781, 7.708, 3.406], [5.781, 0.0, 3.406], [5.781, 3.854, 3.406], [3.854, 3.854, 4.769], [3.854, 7.708, 4.769], [3.854, 0.0, 4.769], [7.708, 3.854, 4.769], [7.708, 7.708, 4.769], [7.708, 0.0, 4.769], [3.839, 5.772, 6.124], [3.866, 9.644, 6.124], [3.852, 1.927, 6.15], [7.675, 5.773, 6.12], [7.737, 9.642, 6.12], [7.706, 1.927, 6.146], [5.806, 9.654, 7.458], [1.898, 5.763, 7.456], [1.949, 9.694, 7.496], [5.755, 5.724, 7.496], [1.922, 1.91, 7.524], [5.782, 1.946, 7.525], [1.931, 7.721, 8.775], [5.772, 7.696, 8.776], [1.772, 3.865, 8.841], [5.929, 11.553, 8.843], [5.625, 3.855, 8.949], [2.076, 0.002, 8.949], [-0.002, 7.71, 10.09], [3.851, 7.709, 10.132], [0.129, 0.13, 10.288], [7.572, 3.728, 10.287], [3.603, 3.804, 10.308], [4.096, 0.052, 10.309], [4.533, 9.527, 11.634], [3.163, 5.892, 11.632], [7.417, 5.925, 11.665], [0.281, 9.495, 11.666], [2.376, 2.129, 11.832], [5.323, 1.732, 11.834], [-0.004, 1.93, 11.995], [2.473, 9.595, 12.678], [5.222, 5.83, 12.677], [6.589, 11.256, 13.132], [1.111, 4.167, 13.129], [3.666, 0.318, 13.158], [4.032, 3.545, 13.16], [1.417, 7.29, 13.172], [6.28, 8.133, 13.172], [1.248, 0.034, 14.009], [6.451, 3.829, 14.01], [3.849, 7.712, 14.053], [5.303, 1.678, 14.61], [2.395, 2.185, 14.609], [4.978, 9.907, 14.603], [2.72, 5.518, 14.603], [0.158, 9.396, 14.65], [7.54, 6.029, 14.65], [7.703, 1.931, 15.353], [2.57, 9.65, 15.351], [5.129, 5.774, 15.351], [1.058, 4.194, 15.907], [3.619, 0.341, 15.925], [6.189, 8.056, 15.901], [4.081, 3.52, 15.925], [6.64, 11.23, 15.908], [1.508, 7.369, 15.9], [3.848, 7.713, 16.653], [6.425, 3.859, 16.646], [1.273, 0.003, 16.645], [2.764, 5.472, 17.354], [5.332, 1.614, 17.345], [0.186, 9.328, 17.353], [7.511, 6.097, 17.351], [2.365, 2.247, 17.344], [4.933, 9.953, 17.355], [5.136, 5.783, 18.183], [7.703, 1.931, 18.184], [2.561, 9.641, 18.186], [1.441, 7.448, 18.789], [4.012, 3.588, 18.799], [6.575, 11.302, 18.803], [1.122, 4.123, 18.796], [3.687, 0.275, 18.802], [6.258, 7.977, 18.79], [3.85, 7.713, 19.484], [6.419, 3.858, 19.49], [1.28, 0.005, 19.493], [7.474, 6.127, 20.106], [2.335, 2.27, 20.113], [4.908, 9.98, 20.106], [2.79, 5.445, 20.101], [5.362, 1.596, 20.116], [0.223, 9.298, 20.11], [2.564, 9.643, 20.821], [5.134, 5.781, 20.823], [-0.007, 1.931, 20.836], [1.485, 7.397, 21.529], [4.037, 3.552, 21.548], [6.608, 11.259, 21.556], [6.211, 8.031, 21.536], [1.087, 4.167, 21.539], [3.662, 0.308, 21.555], [3.847, 7.714, 22.375], [6.414, 3.86, 22.362], [1.284, 0.002, 22.361]]}}, {"contact_face": "(10-10)", "contact_strains_percent": [0.2, -5.3], "area_angstrom2": 89.1, "formula": "Ga54P61Si56Ta33", "electron_barrier_eV": 1.55, "hole_barrier_eV": 0.69, "interface_energy_J_per_m2": 1.57, "k_mesh": [4, 2, 1], "largest_force_eV_per_angstrom": 0.04, "relaxation_settled": true, "thickest_mixed_layer_angstrom": 0.0, "contact_atoms": 89, "contact_atoms_over_3.6_angstrom_from_the_semiconductors": 61, "structure_from_the_learned_potential": {"lattice_angstrom": [[7.707, 0.0, 0.0], [0.0, 11.561, 0.0], [3.805, 1.776, 40.804]], "species": ["Ta", "Ta", "Ta", "Si", "Si", "Si", "Si", "Si", "Si", "Si", "Si", "Ta", "Ta", "Ta", "Ta", "Ta", "Ta", "Si", "Si", "Si", "P", "P", "P", "P", "P", "P", "Ga", "Ga", "Ga", "Ga", "Ga", "Ga", "P", "P", "P", "P", "P", "P", "Ga", "Ga", "Ga", "Ga", "Ga", "Ga", "P", "P", "P", "P", "P", "P", "Ga", "Ga", "Ga", "Ga", "Ga", "Ga", "P", "P", "P", "P", "P", "P", "Ga", "Ga", "Ga", "Ga", "Ga", "Ga", "P", "P", "P", "P", "P", "P", "Ga", "Ga", "Ga", "Ga", "Ga", "Ga", "P", "P", "P", "P", "P", "P", "Ga", "Ga", "Ga", "Ga", "Ga", "Ga", "P", "P", "P", "P", "P", "P", "Ga", "Ga", "Ga", "Ga", "Ga", "Ga", "P", "P", "P", "P", "P", "P", "Ga", "Ga", "Ga", "Ga", "Ga", "Ga", "P", "P", "P", "P", "P", "P", "Ga", "Ga", "Ga", "Ga", "Ga", "Ga", "P", "P", "P", "P", "P", "P", "P", "Ta", "Ta", "Ta", "Ta", "Ta", "Ta", "Si", "Si", "Si", "Si", "Si", "Si", "Si", "Si", "Si", "Ta", "Ta", "Ta", "Si", "Si", "Si", "Si", "Si", "Si", "Si", "Si", "Si", "Ta", "Ta", "Ta", "Ta", "Ta", "Ta", "Si", "Si", "Si", "Si", "Si", "Si", "Si", "Si", "Si", "Ta", "Ta", "Ta", "Si", "Si", "Si", "Si", "Si", "Si", "Si", "Si", "Si", "Ta", "Ta", "Ta", "Ta", "Ta", "Ta", "Si", "Si", "Si", "Si", "Si", "Si", "Si", "Si", "Si"], "cartesian_positions_angstrom": [[7.116, 3.924, -17.017], [4.589, -0.004, -17.014], [1.996, 7.737, -17.02], [4.39, 7.493, -16.368], [7.308, 7.982, -16.361], [1.792, 3.622, -16.309], [2.216, 0.293, -16.29], [4.704, 4.161, -16.275], [7.009, 11.32, -16.264], [3.301, 9.695, -15.67], [0.686, 5.781, -15.678], [3.07, 5.526, -14.918], [0.912, 9.932, -14.911], [3.391, 2.322, -14.902], [0.648, 1.616, -14.876], [5.994, 6.216, -14.887], [5.694, 9.255, -14.877], [6.17, 3.083, -14.691], [5.545, 0.806, -14.672], [1.987, 7.73, -14.295], [4.206, 7.56, -13.539], [7.476, 7.899, -13.528], [2.073, 3.848, -13.233], [1.74, -0.002, -13.144], [5.917, 4.416, -12.943], [5.642, 11.016, -12.918], [0.151, 3.926, -11.692], [3.904, 3.894, -11.676], [3.686, 11.483, -11.685], [7.627, 11.501, -11.628], [7.043, 7.737, -11.25], [4.56, 7.683, -11.25], [3.866, 1.905, -10.356], [7.692, 1.949, -10.351], [0.081, 5.766, -10.196], [3.788, 9.642, -10.191], [3.88, 5.719, -10.171], [7.681, 9.686, -10.129], [1.928, 1.929, -8.955], [5.779, 1.931, -8.93], [5.829, 5.692, -8.84], [1.964, 5.795, -8.82], [1.904, 9.618, -8.81], [5.732, 9.718, -8.818], [5.778, 7.701, -7.534], [1.932, 3.824, -7.517], [1.926, 0.032, -7.515], [5.788, 3.801, -7.476], [5.77, 0.058, -7.473], [1.93, 7.704, -7.451], [3.84, 0.016, -6.129], [3.85, 3.844, -6.134], [3.876, 7.706, -6.131], [0.006, 0.012, -6.135], [0.016, 3.841, -6.133], [-0.02, 7.708, -6.134], [3.854, 1.927, -4.769], [3.854, 5.781, -4.769], [3.854, 9.634, -4.769], [0.0, 1.927, -4.769], [0.0, 5.781, -4.769], [0.0, 9.634, -4.769], [5.781, 9.634, -3.406], [5.781, 1.927, -3.406], [5.781, 5.781, -3.406], [1.927, 9.634, -3.406], [1.927, 1.927, -3.406], [1.927, 5.781, -3.406], [5.781, 0.0, -2.044], [5.781, 3.854, -2.044], [5.781, 7.708, -2.044], [1.927, 0.0, -2.044], [1.927, 3.854, -2.044], [1.927, 7.708, -2.044], [0.0, 7.708, -0.681], [0.0, 0.0, -0.681], [0.0, 3.854, -0.681], [3.854, 7.708, -0.681], [3.854, 0.0, -0.681], [3.854, 3.854, -0.681], [0.0, 9.634, 0.681], [0.0, 1.927, 0.681], [0.0, 5.781, 0.681], [3.854, 9.634, 0.681], [3.854, 1.927, 0.681], [3.854, 5.781, 0.681], [1.927, 5.781, 2.044], [1.927, 9.634, 2.044], [1.927, 1.927, 2.044], [5.781, 5.781, 2.044], [5.781, 9.634, 2.044], [5.781, 1.927, 2.044], [1.927, 7.708, 3.406], [1.927, 0.0, 3.406], [1.927, 3.854, 3.406], [5.781, 7.708, 3.406], [5.781, 0.0, 3.406], [5.781, 3.854, 3.406], [3.854, 3.854, 4.769], [3.854, 7.708, 4.769], [3.854, 0.0, 4.769], [7.708, 3.854, 4.769], [7.708, 7.708, 4.769], [7.708, 0.0, 4.769], [3.821, 5.77, 6.131], [3.836, 9.636, 6.13], [3.833, 1.931, 6.116], [7.721, 5.777, 6.125], [7.73, 9.623, 6.133], [7.733, 1.942, 6.126], [5.773, 1.998, 7.442], [5.778, 5.718, 7.452], [5.781, 9.624, 7.467], [1.941, 1.918, 7.548], [1.933, 9.635, 7.553], [1.908, 5.788, 7.559], [5.917, 0.065, 8.697], [5.65, 7.634, 8.746], [1.912, 3.85, 8.908], [5.749, 3.857, 8.89], [1.993, 11.542, 8.948], [1.873, 7.729, 8.969], [4.081, 0.029, 10.12], [7.515, 7.682, 10.154], [-0.008, 0.08, 10.291], [-0.011, 3.747, 10.294], [3.842, 7.574, 10.334], [3.808, 3.966, 10.336], [4.638, 9.621, 11.374], [6.873, 9.61, 11.411], [4.287, 1.959, 11.507], [7.276, 5.74, 11.505], [0.301, 1.928, 11.829], [3.485, 5.779, 11.901], [1.778, 10.951, 12.365], [5.99, 2.131, 13.391], [5.606, 5.348, 13.391], [2.817, 1.421, 13.426], [1.036, 6.027, 13.449], [0.464, 9.239, 13.546], [3.513, 9.83, 13.603], [1.953, 3.739, 14.138], [4.564, 7.546, 14.179], [7.066, 11.474, 14.188], [7.352, 4.05, 14.725], [4.267, 3.436, 14.743], [4.712, 0.25, 14.784], [6.904, 7.244, 14.781], [2.243, 7.93, 14.84], [1.677, 11.098, 14.942], [5.813, 9.521, 15.522], [3.252, 5.651, 15.564], [0.652, 1.822, 15.572], [5.688, 5.386, 16.125], [5.931, 2.093, 16.135], [0.832, 5.928, 16.171], [3.066, 1.547, 16.18], [0.508, 9.232, 16.227], [3.41, 9.784, 16.257], [4.548, 7.58, 16.769], [7.072, 11.452, 16.772], [1.951, 3.738, 16.767], [2.159, 7.89, 17.626], [4.702, 0.206, 17.611], [7.276, 4.045, 17.601], [1.743, 11.136, 17.65], [4.335, 3.424, 17.604], [6.913, 7.263, 17.612], [3.24, 5.653, 18.321], [5.805, 9.515, 18.309], [0.664, 1.82, 18.325], [3.465, 9.85, 19.044], [6.026, 2.137, 19.038], [0.897, 5.984, 19.041], [0.441, 9.181, 19.041], [3.008, 1.487, 19.046], [5.586, 5.335, 19.037], [4.523, 7.585, 19.663], [7.088, 11.443, 19.664], [1.952, 3.735, 19.689], [2.12, 7.847, 20.343], [4.685, 0.151, 20.342], [7.256, 3.993, 20.344], [1.781, 11.188, 20.353], [4.354, 3.48, 20.348], [6.926, 7.322, 20.342], [5.805, 9.517, 20.957], [0.654, 1.812, 20.984], [3.248, 5.663, 20.981], [3.432, 9.829, 21.75], [5.978, 2.133, 21.779], [0.863, 5.973, 21.775], [3.04, 1.494, 21.78], [5.632, 5.333, 21.776], [0.471, 9.199, 21.748], [4.514, 7.584, 22.496], [7.096, 11.448, 22.499], [1.955, 3.737, 22.522], [4.766, 0.214, 23.196], [7.349, 4.052, 23.237], [2.168, 7.936, 23.186], [1.733, 11.099, 23.19], [4.266, 3.417, 23.253], [6.844, 7.257, 23.193]]}, "structure_relaxed_in_r2scan": {"lattice_angstrom": [[7.707, 0.0, 0.0], [0.0, 11.561, 0.0], [3.84, 1.776, 40.892]], "species": ["Ta", "Ta", "Ta", "Si", "Si", "Si", "Si", "Si", "Si", "Si", "Si", "Ta", "Ta", "Ta", "Ta", "Ta", "Ta", "Si", "Si", "Si", "P", "P", "P", "P", "P", "P", "Ga", "Ga", "Ga", "Ga", "Ga", "Ga", "P", "P", "P", "P", "P", "P", "Ga", "Ga", "Ga", "Ga", "Ga", "Ga", "P", "P", "P", "P", "P", "P", "Ga", "Ga", "Ga", "Ga", "Ga", "Ga", "P", "P", "P", "P", "P", "P", "Ga", "Ga", "Ga", "Ga", "Ga", "Ga", "P", "P", "P", "P", "P", "P", "Ga", "Ga", "Ga", "Ga", "Ga", "Ga", "P", "P", "P", "P", "P", "P", "Ga", "Ga", "Ga", "Ga", "Ga", "Ga", "P", "P", "P", "P", "P", "P", "Ga", "Ga", "Ga", "Ga", "Ga", "Ga", "P", "P", "P", "P", "P", "P", "Ga", "Ga", "Ga", "Ga", "Ga", "Ga", "P", "P", "P", "P", "P", "P", "Ga", "Ga", "Ga", "Ga", "Ga", "Ga", "P", "P", "P", "P", "P", "P", "P", "Ta", "Ta", "Ta", "Ta", "Ta", "Ta", "Si", "Si", "Si", "Si", "Si", "Si", "Si", "Si", "Si", "Ta", "Ta", "Ta", "Si", "Si", "Si", "Si", "Si", "Si", "Si", "Si", "Si", "Ta", "Ta", "Ta", "Ta", "Ta", "Ta", "Si", "Si", "Si", "Si", "Si", "Si", "Si", "Si", "Si", "Ta", "Ta", "Ta", "Si", "Si", "Si", "Si", "Si", "Si", "Si", "Si", "Si", "Ta", "Ta", "Ta", "Ta", "Ta", "Ta", "Si", "Si", "Si", "Si", "Si", "Si", "Si", "Si", "Si"], "cartesian_positions_angstrom": [[7.086, 3.894, -17.047], [4.557, -0.007, -17.05], [1.966, 7.724, -17.044], [4.374, 7.521, -16.364], [7.266, 7.926, -16.363], [1.763, 3.621, -16.316], [2.176, 0.266, -16.307], [4.652, 4.145, -16.282], [6.99, 11.307, -16.276], [3.283, 9.684, -15.684], [0.648, 5.764, -15.688], [3.065, 5.533, -14.941], [0.865, 9.912, -14.938], [3.346, 2.336, -14.865], [0.607, 1.566, -14.862], [5.929, 6.181, -14.898], [5.708, 9.26, -14.894], [6.15, 3.071, -14.726], [5.497, 0.81, -14.719], [1.961, 7.72, -14.287], [4.184, 7.594, -13.55], [7.447, 7.849, -13.544], [2.086, 3.869, -13.21], [1.779, -0.004, -13.181], [5.894, 4.378, -12.953], [5.689, 11.051, -12.947], [0.152, 3.939, -11.693], [3.924, 3.861, -11.648], [3.72, 11.478, -11.691], [7.646, 11.552, -11.635], [7.043, 7.748, -11.26], [4.552, 7.673, -11.262], [3.872, 1.886, -10.338], [7.705, 1.973, -10.336], [0.069, 5.776, -10.202], [3.803, 9.64, -10.201], [3.875, 5.713, -10.176], [7.701, 9.704, -10.163], [1.934, 1.928, -8.94], [5.787, 1.93, -8.92], [5.826, 5.689, -8.837], [1.957, 5.791, -8.825], [1.913, 9.626, -8.823], [5.749, 9.728, -8.831], [5.782, 7.707, -7.543], [1.934, 3.83, -7.516], [1.93, 0.025, -7.514], [5.787, 3.802, -7.472], [5.781, 0.057, -7.472], [1.932, 7.708, -7.467], [3.844, 0.016, -6.131], [3.848, 3.843, -6.132], [3.876, 7.707, -6.137], [0.012, 0.011, -6.133], [0.017, 3.84, -6.132], [-0.017, 7.708, -6.139], [3.854, 1.927, -4.769], [3.854, 5.781, -4.769], [3.854, 9.634, -4.769], [0.0, 1.927, -4.769], [0.0, 5.781, -4.769], [0.0, 9.634, -4.769], [5.781, 9.634, -3.406], [5.781, 1.927, -3.406], [5.781, 5.781, -3.406], [1.927, 9.634, -3.406], [1.927, 1.927, -3.406], [1.927, 5.781, -3.406], [5.781, 0.0, -2.044], [5.781, 3.854, -2.044], [5.781, 7.708, -2.044], [1.927, 0.0, -2.044], [1.927, 3.854, -2.044], [1.927, 7.708, -2.044], [0.0, 7.708, -0.681], [0.0, 0.0, -0.681], [0.0, 3.854, -0.681], [3.854, 7.708, -0.681], [3.854, 0.0, -0.681], [3.854, 3.854, -0.681], [0.0, 9.634, 0.681], [0.0, 1.927, 0.681], [0.0, 5.781, 0.681], [3.854, 9.634, 0.681], [3.854, 1.927, 0.681], [3.854, 5.781, 0.681], [1.927, 5.781, 2.044], [1.927, 9.634, 2.044], [1.927, 1.927, 2.044], [5.781, 5.781, 2.044], [5.781, 9.634, 2.044], [5.781, 1.927, 2.044], [1.927, 7.708, 3.406], [1.927, 0.0, 3.406], [1.927, 3.854, 3.406], [5.781, 7.708, 3.406], [5.781, 0.0, 3.406], [5.781, 3.854, 3.406], [3.854, 3.854, 4.769], [3.854, 7.708, 4.769], [3.854, 0.0, 4.769], [7.708, 3.854, 4.769], [7.708, 7.708, 4.769], [7.708, 0.0, 4.769], [3.826, 5.774, 6.135], [3.832, 9.639, 6.135], [3.829, 1.934, 6.12], [7.728, 5.78, 6.129], [7.728, 9.627, 6.137], [7.731, 1.946, 6.128], [5.77, 2.01, 7.427], [5.785, 5.732, 7.442], [5.778, 9.635, 7.454], [1.934, 1.932, 7.538], [1.928, 9.649, 7.549], [1.915, 5.806, 7.552], [5.901, 0.081, 8.691], [5.649, 7.649, 8.742], [1.925, 3.868, 8.91], [5.753, 3.868, 8.877], [1.967, 11.564, 8.944], [1.878, 7.743, 8.966], [4.061, 0.039, 10.1], [7.52, 7.711, 10.13], [-0.043, 0.085, 10.284], [-0.015, 3.764, 10.258], [3.848, 7.598, 10.317], [3.828, 3.989, 10.323], [4.615, 9.642, 11.372], [6.838, 9.636, 11.419], [4.294, 1.98, 11.496], [7.27, 5.76, 11.476], [0.286, 1.95, 11.822], [3.492, 5.807, 11.925], [1.748, 10.939, 12.356], [5.994, 2.117, 13.364], [5.619, 5.348, 13.364], [2.81, 1.413, 13.395], [1.023, 5.987, 13.422], [0.45, 9.204, 13.535], [3.472, 9.818, 13.597], [1.958, 3.721, 14.171], [4.558, 7.551, 14.208], [7.09, 11.454, 14.205], [7.355, 4.046, 14.733], [4.264, 3.419, 14.736], [4.727, 0.226, 14.734], [6.884, 7.204, 14.799], [2.244, 7.885, 14.806], [1.667, 11.088, 14.932], [5.818, 9.495, 15.532], [3.248, 5.635, 15.59], [0.669, 1.805, 15.592], [5.687, 5.357, 16.118], [5.93, 2.075, 16.12], [0.82, 5.901, 16.168], [3.099, 1.531, 16.175], [0.521, 9.198, 16.219], [3.393, 9.762, 16.246], [4.543, 7.563, 16.788], [7.072, 11.428, 16.794], [1.955, 3.719, 16.802], [2.162, 7.857, 17.655], [4.709, 0.182, 17.643], [7.279, 4.021, 17.62], [1.753, 11.132, 17.664], [4.336, 3.416, 17.62], [6.907, 7.252, 17.638], [3.246, 5.636, 18.359], [5.81, 9.498, 18.347], [0.666, 1.803, 18.355], [3.472, 9.834, 19.074], [6.028, 2.134, 19.072], [0.9, 5.974, 19.07], [0.441, 9.16, 19.073], [3.014, 1.464, 19.076], [5.591, 5.308, 19.069], [4.524, 7.571, 19.693], [7.09, 11.43, 19.692], [1.956, 3.719, 19.717], [2.119, 7.839, 20.386], [4.683, 0.139, 20.381], [7.252, 3.981, 20.386], [1.789, 11.163, 20.388], [4.366, 3.459, 20.388], [6.933, 7.296, 20.381], [5.808, 9.499, 20.989], [0.656, 1.798, 21.011], [3.251, 5.643, 21.011], [3.443, 9.815, 21.813], [5.989, 2.116, 21.839], [0.878, 5.964, 21.836], [3.03, 1.476, 21.834], [5.628, 5.322, 21.837], [0.464, 9.183, 21.812], [4.509, 7.564, 22.561], [7.105, 11.435, 22.561], [1.953, 3.72, 22.536], [4.76, 0.199, 23.261], [7.352, 4.062, 23.328], [2.156, 7.916, 23.263], [1.752, 11.084, 23.265], [4.265, 3.376, 23.331], [6.855, 7.242, 23.259]]}}], "notes_on_the_results": {"notes": ["in cells 1 and 2 the two interfaces together are rich in the semiconductor's anions, as the search could choose among a face's endings and add atoms; a real contact with fewer to draw on could have another barrier", "the search could add or remove atoms at the chemical potentials given, as if from a reservoir, and the interface energy includes what that gained; had the two crystals been their only source, with pure elements left over, the same cells would give 2.15 J/m², or less if those elements reacted in turn"]}, "run_times": ["structure search with the learned potential PET-MAD, 3 runs (193 to 206 atoms): 870 to 1,275 s each on 16 vCPUs (AMD EPYC).", "r²SCAN relaxation in our DFT code, 2 runs (204 to 206 atoms): 189 to 335 s each on 16 vCPUs (AMD EPYC).", "r²SCAN single point in our DFT code (206 atoms): 966 s on 16 vCPUs (AMD EPYC).", "r²SCAN single point in our DFT code (204 atoms): 240 s on 16 vCPUs (AMD EPYC)."]}